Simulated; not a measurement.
{"formula": "BiVO4", "space_group": "I4_1/amd", "property": "relaxed structure and ground state", "method": {"name": "rVV10", "program": "VASP 6.6.1", "in_general": "The crystal is relaxed with density functional theory in VASP, a plane-wave PAW code, using rVV10, a nonlocal van der Waals functional, with spin. DFT starts from a learned potential's guess (PET-MAD or PET-OMat) where that lies near the starting structure, and from the starting structure too where the guess goes far. A few collinear magnetic orders are tried wherever a moment survives, and the relaxation keeps the starting symmetry unless such an order lowers it. All this is at 0 K, for perfectly ordered crystals, without zero-point energy, spin–orbit coupling or a Hubbard U. VASP gives the energies, forces and stresses, and our own optimiser moves the atoms and the cell, with the stress corrected for the finite cutoff.", "caveats": ["Spin–orbit coupling, which is left out, may narrow this gap. In our tests on 266 insulators with bismuth, pooled over methods from PBE and r²SCAN to hybrids and G₀W₀, it took 0.45 eV off the gap in the median, and up to 1.7."]}, "structure": {"origin_choice": 2, "cell": {"a": 7.379, "c": 6.534}, "sites": [["Bi", "4a", 0, 0.75, 0.125], ["V", "4b", 0, 0.25, 0.375], ["O", "16h", 0, 0.0681, 0.2066]], "relaxed_in": "rVV10", "starting_structure": "a measured one from the Crystallography Open Database", "before_relaxation": {"space_group": "I4_1/amd", "origin_choice": 2, "cell": {"a": 7.303, "c": 6.584}, "sites": [["Bi", "4a", 0, 0.75, 0.125], ["V", "4b", 0, 0.25, 0.375], ["O", "16h", 0, 0.072, 0.208]]}}, "values": {"volume_Å3_per_atom": 14.82, "density_g_per_cm3": 6.05, "formation_energy_eV_per_atom": -2.142, "band_gap_eV": 2.6, "least_direct_gap_eV": 2.6, "magnetic_order": "none"}, "measured": ["Measured at an unlisted temperature: a = 7.303 Å and c = 6.584 Å (Neues Jahrbuch für Mineralogie, Monatshefte, page 151, 1981; COD 9011741). The relaxed volume is 1.3% larger. In the measured cell, the relaxed fractional coordinates put every atom within 0.03 Å of its measured place."], "notes_on_the_results": {"notes": ["Relaxed BiVO₄: space group I4_1/amd, 12 atoms in the primitive cell, 14.82 Å³ per atom, 6.05 g/cm³", "Neighbours: Bi has 8 O (4 at 2.41 and 4 at 2.55 Å) [distorted BiO₈ triangular dodecahedron]. V has 4 O at 1.74 Å [VO₄ tetrahedron, angles 101 to 114°]. O has 1 V at 1.74 Å and 2 Bi at 2.41 and 2.55 Å. The shortest Bi–V distance is 3.27 Å.", "Formation energy: −2.142 eV per atom, from rhombohedral Bi (space group R-3m), bcc V (space group Im-3m) and O₂ molecules.", "Magnetism: no moments survive from a start with parallel spins.", "Band gap (rVV10): 2.60 eV, direct, at a point near k = (0, 0, 0.66). Spin–orbit coupling, which is left out, may narrow this gap. In our tests on 266 insulators with bismuth, pooled over methods from PBE and r²SCAN to hybrids and G₀W₀, it took 0.45 eV off the gap in the median, and up to 1.7. Here k is in the reciprocal axes of the conventional cell."]}, "run_times": {"this_calculation": ["VASP, rVV10 single point, 2 runs (12 atoms): 39 s (3×3×3 k-mesh, spin-polarised, light settings) and 2.3 min (5×5×5 k-mesh) on 16 vCPUs (AMD EPYC).", "The learned potential PET-OMat, finite-difference Hessian to precondition DFT's relaxation (12 atoms): 7 s on 4 vCPUs (AMD EPYC).", "VASP, rVV10 relaxation (12 atoms, 3×3×3 k-mesh, 3 steps): 70 s on 16 vCPUs (AMD EPYC).", "VASP, rVV10 single point with band energies (12 atoms, 45 k-points, bands at 192 k-points): 3.7 min on 16 vCPUs (AMD EPYC).", "Together these used 2.1 vCPU-hours."]}}